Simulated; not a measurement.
{"formula": "MgSc2Se4", "space_group": "Fd-3m", "property": "point defect", "of": {"defect": "Se vacancy"}, "method": {"name": "r²SCAN supercell at one k-point, searched from several starting structures in PBEsol, corrected for its size, and set against HSE06's band edges", "program": "VASP 6.6.1, with our DFT code for the band edges and the permittivity, and pydefect 0.10.1 for the correction", "known_error": "Seven anion vacancies' levels were 0.6 eV from measured ones on average; formation energies were 0.5 eV off for Schottky and Frenkel pairs, nearly all in halides, and a like calculation of neutral oxygen vacancies was 0.8 eV off."}, "notes": ["Charges from +2 to 0 were calculated, in a supercell of 56 atoms whose images lie 11.2 Å apart. There, at one mean-value k-point, away from Γ, VASP relaxed eight defect structures with PBEsol, and then, with r²SCAN, the best at each charge that the defect held. A relaxation stops, often at its first step in the second functional, once it is predicted to gain under 4 meV more in the first or 8 meV in the second, and that gain is counted. One that runs out of steps may have up to 50 meV left. The size correction (after Kumagai and Oba) uses a static permittivity of 14.6.", "Only the nearest neighbours are listed, so longer bonds may be left out.", "The remaining notes are on the crystal's structure and ground state.", "The gap in r²SCAN is typically 20 to 30% too narrow, by our tests."], "caution": "Some of these results are doubtful; see the notes after them.", "values": {"host_band_gap_eV": 2.03, "stable_charges": [2, 0], "further_charges_may_be_stable": true, "transition_levels": [{"charges": "+2/0", "above_valence_band_eV": 1.84, "below_conduction_band_eV": 0.19}], "formation_energy_with_fermi_level_at_valence_band_top_eV": {"+2": -1.41, "0": 2.27}, "formation_energy_with_fermi_level_in_mid_gap_eV": 0.62, "growth_for_these_energies": {"favours_the_defect": "most", "chemical_potentials_from_elements_at_0_K_eV": {"Se": -2.15}, "in_equilibrium_with": ["solid MgSe from the Materials Project", "solid Sc₃Se₄ (structure by analogy)"]}, "opposite_growth": {"chemical_potentials_from_elements_at_0_K_eV": {"Se": 0.0}, "in_equilibrium_with": ["elemental Se"], "adds_to_formation_energy_eV": 2.15}}, "structure": {"origin_choice": 2, "cell": {"a": 11.176}, "sites": [["Mg", "8a", 0.125, 0.125, 0.125], ["Sc", "16d", 0.5, 0.5, 0.5], ["Se", "32e", 0.2575, 0.2575, 0.2575]], "relaxed_in": "r²SCAN", "starting_structure": "a calculated one from the Materials Project"}, "ground_state": {"method": "r²SCAN", "program": "our DFT code", "energy_above_hull_meV_per_atom": 0, "magnetic_order": "none"}, "notes_on_the_results": {"notes": ["Aligned by the mean electrostatic potential, HSE06's valence-band top lies 0.25 eV below r²SCAN's, and its conduction-band bottom 0.24 eV above r²SCAN's, whose gap is 1.54 eV with the supercell's settings. Unless it is said below, a deep level stays put while those edges move, so its depth changes by that edge's shift.", "The level (+2/0) takes more than one electron at once, but there the charge +1 lies 0.06 eV higher by a hydrogen-like estimate, so near that a negative U isn't shown.", "At a charge of +2, one Mg atom nearby moves 1.8 Å away from the site, and then has 6 Se at 2.62 to 3.11 Å. At a charge of 0, its nearest Mg (at first 2.57 Å away) moves about 0.8 Å inwards, and its 3 nearest Sc (at first 2.71 Å away) move about 0.05 Å outwards.", "No run was made at a negative charge, since the search stops where PBEsol shows no level of the defect's own for more electrons, so such a state isn't ruled out.", "With the Fermi level less than 0.70 eV above the valence-band top its energy is below zero, so it would form until it had pushed the Fermi level back.", "The remaining notes are on the crystal's structure and ground state.", "Learned potentials relaxed some other structures of this formula and put them higher, and DFT didn't calculate them, so one may still be lower."]}, "run_times": {"this_property": ["Our DFT code, r²SCAN single point (14 atoms, 3×3×3 k-mesh): 5 s on 4 vCPUs (AMD EPYC 9R45).", "Our DFT code, HSE06 single point (14 atoms, 3×3×3 k-mesh): 29 s on 16 vCPUs (AMD EPYC).", "Our DFT code, r²SCAN single point with band energies (14 atoms, 4×4×4 k-mesh, bands at 4 k-points): 10 s on 4 vCPUs (AMD EPYC).", "Our DFT code, r²SCAN DFPT Γ-point phonons, permittivity and Born charges with their ground state (14 atoms, 4×4×4 k-mesh, further k-points of its own for the field's response): 1.8 min on 4 vCPUs (AMD EPYC 9R45).", "pydefect, finite-size charge corrections, 5 runs: 2 to 3 s each on 4 vCPUs (AMD EPYC), summing to 14 s.", "Its runs, timed or not, include those on the perfect crystal, and any on an element, but not those behind its hull of competing phases."]}}